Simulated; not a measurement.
{"formula": "Rb2SeO4", "space_group": "Pnma", "property": "large polarons", "method": {"name": "r²SCAN, by Fröhlich's model and Feynman's solution of it, from the band masses, the Born charges and the vibrations at Γ", "program": "dft", "known_error": "In our tests on six simple semiconductors and halides, the electrons' coupling lay within 20% of the value that follows from measurements in five (listed by Devreese, arXiv:cond-mat/0004497) and was half of it in CuCl (whose measured phonon we took from memory), and holes, edges of d or f bands and compounds of Pb, Bi or Po weren't tested."}, "notes": ["Spin–orbit coupling is left out. Where an edge is made of the levels of Se, other than s levels, it can change that carrier's mass severalfold, and the other values change with the mass.", "Masses are in electron masses, at the polar phonons' energy from each band edge, and α is the Fröhlich coupling. The model leaves out short-range forces, which can trap a carrier whatever its α.", "Here k is in the reciprocal vectors of the cell that is given.", "The remaining notes are on the crystal's structure and ground state.", "The gap in r²SCAN is typically 20 to 30% too narrow, by our tests."], "caution": "The crystal's structure or ground state is in some doubt; see the notes after the results.", "structure": {"cell": {"a": 7.99, "b": 6.145, "c": 10.8}, "sites": [["Rb", "4c", 0.0107, 0.25, 0.2038], ["Rb", "4c", 0.3304, 0.25, 0.9111], ["Se", "4c", 0.2702, 0.25, 0.5791], ["O", "4c", 0.2001, 0.25, 0.435], ["O", "4c", 0.4759, 0.25, 0.5826], ["O", "8d", 0.1979, 0.0308, 0.6494]], "relaxed_in": "r²SCAN", "starting_structure": "a measured one from the Crystallography Open Database"}, "values": {"electron_frohlich_coupling": 4.54, "electron_polaron_binding_meV": 133, "electron_polaron_mass_m_e": 1.7, "hole_frohlich_coupling": null, "hole_polaron_binding_meV": null, "hole_polaron_mass_m_e": null, "mean_longitudinal_polar_phonon_meV": 27}, "ground_state": {"method": "r²SCAN", "program": "dft", "energy_above_hull_meV_per_atom": 0, "magnetic_order": "none"}, "notes_on_the_results": {"notes": ["ε∞ is 2.44 and ε₀ is 6.69, and 1/ε∞ − 1/ε₀, as a mean over directions, is 0.260. The longitudinal polar modes that screen most lie between 14 and 111 meV. One mean stands for them only roughly.", "Electrons, at Γ: the conductivity mass is 0.53, and α uses ⟨√m⟩² = 0.53. Summed over the polar modes, α is 4.54, and with a mean phonon of 27 meV the length √(ħ/2mω) is 16.1 Å. The polaron is bound by 133 meV, and its mass is 1.7.", "Holes, at Γ: the conductivity mass is 0.24, and α uses ⟨√m⟩² = 6.3. Summed over the polar modes, α is 15.62, and with a mean phonon of 27 meV the length √(ħ/2mω) is 4.7 Å. The polaron is bound by 787 meV, and its mass is 1.9. With the band's anisotropy, the coupling is taken to add to the polaron's mass as α = 6.22 would in a round band. The polaron's binding and mass are unsure, since so strongly coupled a carrier may well trap itself and hop, which a large polaron's model doesn't describe. None of these numbers for the holes counts as a value, since in some directions their band turns back short of the energy at which its mass is fitted, which can make the conductivity mass several times too light, and since in r²SCAN another valley at the zone-boundary point k = (0, 0.5, 0.5), or a flat stretch of the band, lies within 0.05 eV of their edge, and the model leaves that out.", "The remaining notes are on the crystal's structure and ground state.", "Learned potentials relaxed some other structures of this formula and put them higher, and DFT didn't calculate them, so one may still be lower."]}, "run_times": {"this_property": ["r²SCAN DFPT Γ-point phonons, permittivity and Born charges with their ground state (28 atoms, 24 k-points, further k-points of its own for the field's response): 92 s on 16 vCPUs (AMD EPYC).", "r²SCAN single point with band energies, 4 runs (28 atoms, 24 k-points): from 8 s (bands at 11 k-points) to 15 s (bands at 56 k-points) on 16 vCPUs (AMD EPYC), summing to 45 s.", "Together these used 37 vCPU-minutes."]}}